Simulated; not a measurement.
{"formula": "ZnPH", "space_group": "Cc", "property": "relaxed structure and formation energy", "method": {"name": "r²SCAN", "program": "dft", "known_error": "On compounds other than oxides and halides in our tests, it missed measured formation enthalpies by 0.06 eV per atom and volumes by 1.6% on average. Its competing phases and elements may have used any of our builds. Put on one zero, their energies agreed within 0.13 meV per atom in nine of ten, but about one magnetic run in fifty ended in another state."}, "notes": ["A learned potential took the relaxation's first steps, and DFT finished it. No distortion of lower symmetry was looked for, except any that an order of spins or orbitals brings, so the crystal may be unstable against one.", "The hull is built from a list of measured and predicted phases of these elements, in the same method. Most of those were relaxed by a learned potential and then loosely by DFT, which in a few left the potential's cell as it was.", "The formation energy leaves out zero-point energy, which matters with so much hydrogen.", "The formation energy is relative to hcp Zn, black P (measured enthalpies usually start from red P or else from white P, which lies higher) and H₂ molecules.", "Our list of phases has no other structure of this formula, so none was compared.", "The gap in r²SCAN is typically 20 to 30% too narrow, by our tests."], "values": {"formation_energy_eV_per_atom": -0.135, "energy_above_hull_meV_per_atom": 67, "cohesive_energy_eV_per_atom": 2.53, "band_gap_eV": 1.33, "gap_is_direct": false, "least_direct_gap_eV": 1.96, "density_g_per_cm3": 3.26, "volume_Å3_per_atom": 16.55, "magnetic_order": "none", "dimensions_of_bonding": 3, "is_polar": true, "nearest_neighbours_Å": {"P–H": 1.42, "Zn–H": 2.28}, "neighbours": {"Zn": "1 H at 2.28 Å and 3 P (1 at 2.33, 1 at 2.34 and 1 at 2.36 Å) [ZnHP₃, with angles of 75 to 127°]", "P": "1 H at 1.42 Å and 3 Zn (1 at 2.33, 1 at 2.34 and 1 at 2.36 Å)", "H": "1 P at 1.42 Å and 1 Zn at 2.28 Å"}, "shortest_distances_of_other_pairs_Å": {"Zn–Zn": 3.69}, "lowest_mixture_of_other_formulas": [{"formula": "ZnP2H4", "space_group": "I-42d", "share_of_atoms": 0.583, "formation_energy_eV_per_atom": -0.149, "structure_is_from": "our own calculations"}, {"formula": "Zn3P2", "space_group": "P4_2/nmc", "share_of_atoms": 0.417, "formation_energy_eV_per_atom": -0.277, "structure_is_from": "the Materials Project"}], "energy_above_that_mixture_meV_per_atom": 67}, "structure": {"cell": {"a": 6.883, "b": 4.33, "c": 7.225, "beta": 112.73}, "sites": [["Zn", "4a", 0, 0.0844, 0], ["P", "4a", 0.15, 0.2416, 0.3338], ["H", "4a", 0.0205, 0.5074, 0.3091]], "relaxed_in": "r²SCAN", "before_relaxation": {"source": "a calculated one from the Alexandria database", "space_group": "Cc", "cell": {"a": 6.815, "b": 4.539, "c": 7.323, "beta": 111.76}, "sites": [["Zn", "4a", 0, 0.0998, 0], ["P", "4a", 0.1502, 0.2211, 0.3344], ["H", "4a", 0.0212, 0.4741, 0.3279]]}}, "notes_on_the_results": {"notes": ["No moments survive from a start with parallel spins.", "The band gap is indirect, from Γ to the zone-boundary point k = (0.5, 0.5, −0.5). The least direct gap lies at a point near k = (0, 0.03, 0). Here k is in the reciprocal axes of the conventional cell."]}, "run_times": {"relaxation_and_ground_state": ["The learned potential PET-MAD, first guess at the structure, which DFT may not use (6 atoms): 19 s on 4 vCPUs (AMD EPYC).", "r²SCAN single point, 2 runs (6 atoms): 9 s (405 k-points) and 13 s (96 k-points, spin-polarised) on 4 vCPUs (Intel Xeon).", "r²SCAN relaxation (6 atoms, 96 k-points, 10 steps): 11 s on 4 vCPUs (Intel Xeon).", "r²SCAN single point with band energies, 5 runs (6 atoms, 96 k-points): from 7 s (bands at 12 k-points) to 16 s (bands at 165 k-points) on 4 vCPUs (Intel Xeon), summing to 46 s.", "Together these used 6.5 vCPU-minutes."]}}